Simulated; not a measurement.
{"formula": "Ta2O5", "space_group": "C2/c", "property": "a dopant's or impurity's charge states, levels and formation energy", "of": {"defect": "Y on Ta's site"}, "series": ["Guests on Ta's site in Ta2O5 (C2/c)", "Y on Ta's site in different crystals"], "results": {"r²SCAN": {"method": {"name": "r²SCAN supercell at one k-point, searched from several starting structures in PBEsol, corrected for its size, and set against HSE06's band edges, with the energies of the states that are stable or nearly so from a larger supercell of 168 atoms", "program": "VASP 6.6.1 for the supercells and the alignment of the band edges, and our DFT code for the host's permittivities, gap in HSE06 and competing phases, with our own scripts for the search, the relaxations and the size correction", "known_error": "As it's run here, against 16 measured levels of s and p elements on a site (12 in Si or Ge), this method was 0.09 eV off on average, or 7% of the gap (34% at worst), where guessing mid-gap is 31% off. That passed our mark. It gave no value for 2 more. The tests of the method as it's run here weren't blind: the calculation, and our rules for which values count, were refined after results on those cases had been seen, though nothing was fitted to them. Localised holes have come out as much as 0.8 eV too deep, which for Zn in Ga₂O₃ was 108% of the measured depth. Formation energies were checked only for 8 interstitial 3d metals in Si, and were 0.43 eV (16%) from measured ones on average, and mostly too low.", "formation_energies": "They are VASP's, all raised by 0.06 eV, which is our DFT code's difference from it on single points at a charge of −2, each with its own elements. That is because VASP's PAW files here are lighter."}, "values": {"host_band_gap_in_HSE06_eV": 4.74, "stable_charges": [0, -1, -2], "further_charges_may_be_stable": true, "transition_levels": [{"charges": "0/-1", "above_valence_band_eV": null, "below_conduction_band_eV": null}, {"charges": "-1/-2", "rests_on": "the carrier's orbital in the distorted cell without it, which avoids self-interaction", "above_valence_band_eV": 1.18, "below_conduction_band_eV": 3.56, "kind": "hole localised at the defect"}], "formation_energy_with_fermi_level_at_valence_band_top_eV": {"0": 4.85, "-1": 5.7, "-2": 6.88}, "formation_energy_with_fermi_level_in_mid_gap_eV": 2.14, "growth_for_these_energies": {"favours_the_defect": "most", "chemical_potentials_from_elements_at_0_K_eV": {"Y": -9.06, "Ta": -8.07}, "in_equilibrium_with": ["O₂ gas at 1000 K and 1 bar", "solid YTa₇O₁₉ from the Materials Project"]}, "unpaired_electrons": {"0": 0, "-1": 1, "-2": 0}, "capture_of_a_carrier": {"charge_before": -1, "captures": "electron", "zero_phonon_line_eV": 3.56, "relaxation_energy_eV": 1.39, "mean_phonon_energy_meV": 54, "huang_rhys_factor": 25.7, "classical_barrier_to_nonradiative_capture_eV": 0.85, "emission_peak_if_radiative_eV": 2.17, "emission_width_at_300_K_eV": 0.73}}, "bader_charges": {"method": "Bader's partition of r²SCAN's density in our DFT code, on VASP's structures and spins, in units of e. They are usually much smaller than formal charges.", "by_the_cell's_charge": {"0": {"guest": 2.27, "atom_that_it_replaces": 3.05, "nearest_neighbours": [{"element": "O", "count": 6, "mean_charge": -1.06, "in_the_perfect_crystal": -1.23}]}, "−2": {"guest": 2.27, "atom_that_it_replaces": 3.05, "nearest_neighbours": [{"element": "O", "count": 6, "mean_charge": -1.24, "in_the_perfect_crystal": -1.23}]}}}, "second_code": {"method": "Our DFT code repeated the stable states in r²SCAN as single points on VASP's structures and spins, with its own PAW files and its own energies of the elements. It then searched each for a lower electronic state, with the spin free and the atoms held. The structures, the band edges, any change in a larger supercell and any hydrogen-like estimate are taken from the first calculation, so those aren't checked. For a localised carrier only the closed shell at its structure was repeated, since its energy is taken from that.", "levels_above_valence_band": {"(−1/−2)": {"VASP_eV": 1.18, "dft_eV": 1.17, "difference_as_percent_of_the_gap": -0.3}}, "formation_energy_from_the_elements_in_mid_gap": {"VASP_eV": 1.09, "dft_eV": 1.15, "difference_as_percent": 5.0}, "search_by_charge": {"0": "It found no state more than 0.05 eV lower.", "−2": "It found no state more than 0.05 eV lower."}}}, "HSE06": {"method": {"name": "HSE06 supercell at one k-point, with the atoms relaxed from where r²SCAN left them after a search in PBEsol, and corrected for its size, with r²SCAN's changes of energy in a larger supercell of 168 atoms", "program": "Our DFT code, after the semilocal runs in VASP 6.6.1, with our own scripts for the search, the relaxations and the size correction", "known_error": "As it's run here, against 18 measured levels of s and p elements on a site (13 in Si or Ge), this method was 0.08 eV off on average, or 9% of the gap (36% at worst), and mostly too high, where guessing mid-gap is 32% off. That passed our mark. The tests of the method as it's run here weren't blind: the calculation, and our rules for which values count, were refined after results on those cases had been seen, though nothing was fitted to them. It usually binds a localised hole less deeply than the study in r²SCAN does."}, "values": {"host_band_gap_eV": 4.75, "stable_charges": [0, -1, -2], "further_charges_may_be_stable": true, "transition_levels": [{"charges": "0/-1", "above_valence_band_eV": 1.14, "below_conduction_band_eV": 3.61}, {"charges": "-1/-2", "above_valence_band_eV": 1.17, "below_conduction_band_eV": 3.58}], "capture_of_a_carrier": {"charge_before": -1, "captures": "electron", "zero_phonon_line_eV": 3.58, "relaxation_energy_eV": 1.65, "mean_phonon_energy_meV": 52, "huang_rhys_factor": 31.9, "classical_barrier_to_nonradiative_capture_eV": 0.57, "emission_peak_if_radiative_eV": 1.93, "emission_width_at_300_K_eV": 0.79}}}, "DD-RSH-CAM": {"method": {"name": "DD-RSH-CAM supercell at one k-point, with the atoms relaxed from where r²SCAN left them after a search in PBEsol, and from its own state with a further hole, and corrected for its size, with r²SCAN's changes of energy in a larger supercell of 168 atoms", "program": "Our DFT code, after the semilocal runs in VASP 6.6.1, with our own scripts for the search, the relaxations and the size correction", "known_error": "As it's run here, against 16 measured levels of s and p elements on a site (13 in Si or Ge), this method was 0.10 eV off on average, or 10% of the gap (42% at worst), and mostly too high, where guessing mid-gap is 31% off. That passed our mark. It gave no value for 2 more. The tests of the method as it's run here weren't blind: the calculation, and our rules for which values count, were refined after results on those cases had been seen, though nothing was fitted to them. Localised holes have come out over 1 eV too deep, which for Li in MgO is over 150% of the measured depth."}, "values": {"host_band_gap_eV": 5.64, "stable_charges": [0, -1, -2], "further_charges_may_be_stable": true, "transition_levels": [{"charges": "0/-1", "above_valence_band_eV": 1.59, "below_conduction_band_eV": 4.06}, {"charges": "-1/-2", "above_valence_band_eV": 2.06, "below_conduction_band_eV": 3.58}], "capture_of_a_carrier": {"charge_before": -1, "captures": "electron", "zero_phonon_line_eV": 3.58, "relaxation_energy_eV": 1.82, "mean_phonon_energy_meV": 52, "huang_rhys_factor": 35.1, "classical_barrier_to_nonradiative_capture_eV": 0.43, "emission_peak_if_radiative_eV": 1.77, "emission_width_at_300_K_eV": 0.83}}}}, "agreement": "The functionals r²SCAN, HSE06 and DD-RSH-CAM agree that this defect can turn negative (an acceptor level), and that it is stable at a charge of 0, −1 and −2. A level counts here however deep it is, and needn't dope the crystal. Further charges may be stable in each. Of the levels that can be compared, (−1/−2) differs most: r²SCAN, HSE06 and DD-RSH-CAM put it 25%, 25% and 37% of the way up their gaps, and differ by 12% of the gap. Levels that aren't settled in r²SCAN are left out of this comparison, and may differ more. These results aren't independent: the hybrids start from r²SCAN's structures and spins, from each other's, or from their own with a further hole, and try no other charge, and r²SCAN takes HSE06's band edges.", "formation_energy_from_the_elements_in_mid_gap": {"about": "The guest comes from its element at 0 K, and any atom that it replaces returns to its own, so no compound limits their chemical potentials. The Fermi level is in the middle of HSE06's gap, and each method has its own lowest charge there. The elements have r²SCAN's structures and magnetic orders in each method, but for weak moments and moves worth under 0.05 eV, and any change that r²SCAN found in a larger supercell is added in each, unless the notes on HSE06 say otherwise. Unless it's noted otherwise, the r²SCAN and rev-vdW-DF2 values are VASP's, shifted by our DFT code's difference from it on single points in r²SCAN. The HSE06 value comes from the same code and supercells as its levels, with no dispersion forces. The rev-vdW-DF2 value comes from single points in VASP on r²SCAN's structures and spins, at each charge within 0.5 eV of the lowest in r²SCAN. HSE06's and rev-vdW-DF2's formation energies haven't been checked against measurements. HSE06's value rests on elemental Ta and Y, and a hybrid is poorly suited to a metal with partly filled d bands.", "r²SCAN": {"program": "VASP, shifted towards our DFT code", "charge": -2, "energy_eV": 1.15}, "HSE06": {"program": "our DFT code", "charge": -2, "energy_eV": 1.19, "by_charge_with_fermi_level_at_valence_band_top_eV": {"0": 3.63, "−1": 4.77, "−2": 5.94}}, "rev-vdW-DF2": {"program": "VASP, shifted towards our DFT code", "charge": -2, "energy_eV": 1.02}, "agreement": {"on_the_sign": "they agree", "spread_eV": 0.17, "spread_as_percent_of_the_mean_size": 15}}, "explaining_quantities": {"about": "These are for the first supercell, and the charges that came out stable, except those whose energy is only an estimate. Each functional relaxes from the last one's structure, and stops once it's predicted to gain under 8 meV more (16 in r²SCAN, after its first step), so distances may be a few hundredths of an Å off its own minimum, or still the last one's. One k-point can split bonds that should be equal, by as much as 6% for a soft centre in a narrow gap, and so a splitting of that size doesn't show a real distortion. A guest's move off its site may be false too. Orbitals are Kohn–Sham ones at the supercell's one k-point, which misses the band edges, and count from that functional's own valence-band top with no correction for the cell's charge, so they aren't transition levels. The nearest atoms needn't all be bonded.", "host_band_edges_on_r²SCAN's_structure_with_the_mean_potentials_aligned": {"r²SCAN": {"valence_band_top_eV": 0.0, "conduction_band_bottom_eV": 3.63}, "HSE06": {"valence_band_top_eV": -0.72, "conduction_band_bottom_eV": 4.02}}, "host_static_permittivity_in_r²SCAN_principal_values": [20.1, 29.1, 47.3], "r²SCAN": {"moments_and_shares": "within VASP's atomic spheres", "nearest_atoms_of_the_replaced_atom_Å": {"O": [1.84, 1.91, 1.99, 1.99, 2.13, 2.16]}, "by_charge": {"0": {"nearest_atoms_Å": {"O": [2.09, 2.12, 2.12, 2.27, 2.33, 2.39]}, "guest_off_its_site_Å": 0.34, "largest_move_of_a_host_atom_Å": 0.75, "the_cell's_moment_μB": 0, "highest_filled_orbital": {"eV": -0.01, "percent_on_the_guest": 2}, "lowest_empty_orbital": {"eV": 3.45, "percent_on_the_guest": 0}}, "-1": {"nearest_atoms_Å": {"O": [2.12, 2.17, 2.18, 2.2, 2.26, 2.33]}, "guest_off_its_site_Å": 0.13, "largest_move_of_a_host_atom_Å": 0.33, "percent_of_the_trapped_carrier_on_the_guest": 4}, "-2": {"nearest_atoms_Å": {"O": [2.1, 2.14, 2.17, 2.2, 2.32, 2.34]}, "guest_off_its_site_Å": 0.09, "largest_move_of_a_host_atom_Å": 0.33, "the_cell's_moment_μB": 0, "highest_filled_orbital": {"eV": -0.05, "percent_on_the_guest": 2}, "lowest_empty_orbital": {"eV": 3.75, "percent_on_the_guest": 0}}}}, "HSE06": {"moments_and_shares": "Hirshfeld's and Voronoi's, in our DFT code", "nearest_atoms_of_the_replaced_atom_Å": {"O": [1.83, 1.91, 1.98, 1.99, 2.12, 2.15]}, "by_charge": {"0": {"nearest_atoms_Å": {"O": [2.08, 2.12, 2.12, 2.25, 2.32, 2.37]}, "guest_off_its_site_Å": 0.34, "largest_move_of_a_host_atom_Å": 0.75, "the_cell's_moment_μB": 0, "highest_filled_orbital": {"eV": -0.03, "percent_on_the_guest": 1}, "lowest_empty_orbital": {"eV": 4.85, "percent_on_the_guest": 0}}, "-1": {"nearest_atoms_Å": {"O": [2.11, 2.17, 2.2, 2.2, 2.23, 2.34]}, "guest_off_its_site_Å": 0.16, "largest_move_of_a_host_atom_Å": 0.34, "the_cell's_moment_μB": 1, "moment_on_the_guest_μB": 0.02, "highest_filled_orbital": {"eV": -0.14, "percent_on_the_guest": 0}, "lowest_empty_orbital": {"eV": 2.49, "percent_on_the_guest": 2}}, "-2": {"nearest_atoms_Å": {"O": [2.09, 2.13, 2.17, 2.21, 2.31, 2.34]}, "guest_off_its_site_Å": 0.09, "largest_move_of_a_host_atom_Å": 0.33, "the_cell's_moment_μB": 0, "highest_filled_orbital": {"eV": -0.07, "percent_on_the_guest": 0}, "lowest_empty_orbital": {"eV": 4.89, "percent_on_the_guest": 0}}}}, "DD-RSH-CAM": {"moments_and_shares": "Hirshfeld's and Voronoi's, in our DFT code", "nearest_atoms_of_the_replaced_atom_Å": {"O": [1.82, 1.9, 1.98, 1.99, 2.12, 2.14]}, "by_charge": {"0": {"nearest_atoms_Å": {"O": [2.07, 2.11, 2.12, 2.25, 2.32, 2.37]}, "guest_off_its_site_Å": 0.33, "largest_move_of_a_host_atom_Å": 0.75, "the_cell's_moment_μB": 0, "highest_filled_orbital": {"eV": -0.05, "percent_on_the_guest": 0}, "lowest_empty_orbital": {"eV": 5.76, "percent_on_the_guest": 0}}, "-1": {"nearest_atoms_Å": {"O": [2.11, 2.16, 2.2, 2.21, 2.22, 2.34]}, "guest_off_its_site_Å": 0.18, "largest_move_of_a_host_atom_Å": 0.34, "the_cell's_moment_μB": 1, "moment_on_the_guest_μB": 0.02, "highest_filled_orbital": {"eV": -0.15, "percent_on_the_guest": 0}, "lowest_empty_orbital": {"eV": 4.13, "percent_on_the_guest": 3}}, "-2": {"nearest_atoms_Å": {"O": [2.09, 2.13, 2.17, 2.21, 2.3, 2.34]}, "guest_off_its_site_Å": 0.09, "largest_move_of_a_host_atom_Å": 0.34, "the_cell's_moment_μB": 0, "highest_filled_orbital": {"eV": -0.09, "percent_on_the_guest": 0}, "lowest_empty_orbital": {"eV": 5.78, "percent_on_the_guest": 0}}}}}, "structure": {"host": {"relaxed_in": "r²SCAN", "relaxed_by": "our DFT code", "cell": {"a": 12.823, "b": 4.867, "c": 5.535, "beta": 103.8}, "sites": [["Ta", "8f", 0.1403, 0.2463, 0.2657], ["O", "4e", 0, 0.1033, 0.25], ["O", "8f", 0.1103, 0.4453, 0.9752], ["O", "8f", 0.2049, 0.0705, 0.6276]], "starting_structure": "a calculated one from the Open Quantum Materials Database"}, "defect_in_r²SCAN": {"supercell_vectors_Å": [[6.411, -7.301, 0.028], [-7.755, -2.434, 5.341], [-5.068, -7.301, -5.397]], "the_16_nearest_atoms_from_the_guest_by_charge_Å": {"0": [["O", -1.95, -0.74, -0.08], ["O", 0.12, 1.28, -1.68], ["O", 1.34, -1.43, -0.82], ["O", 0.26, 1.94, 1.15], ["O", 0.52, -0.6, 2.2], ["O", 1.66, 1.48, 0.9], ["O", -0.88, -1.4, -2.64], ["O", -0.44, -3.02, 1.16], ["O", -2.68, 1.76, -1.2], ["O", 2.97, -1.06, 1.36], ["Ta", -3.45, 0.27, -0.14], ["Ta", 0.89, -2.15, -2.65], ["Ta", 2.3, 0.25, 2.7], ["Ta", -0.49, -2.16, 2.8], ["Ta", 3.07, -2.13, -0.16], ["O", -2.25, -1.41, 2.7]], "-1": [["O", -1.94, -0.83, -0.14], ["O", -0.7, 1.76, 1.05], ["O", 0.03, 1.05, -1.91], ["O", 1.21, -1.59, -0.91], ["O", 0.43, -0.78, 2.08], ["O", 2.0, 1.03, 0.62], ["Ta", 2.25, 0.12, 2.5], ["O", -1.0, -1.59, -2.81], ["O", -0.56, -3.21, 1.04], ["O", -2.77, 1.57, -1.33], ["O", 2.91, -1.37, 1.35], ["Ta", -3.51, 0.07, -0.23], ["Ta", -0.59, -2.33, 2.67], ["O", 1.09, 3.4, -0.8], ["Ta", 0.77, -2.3, -2.75], ["O", 2.49, 1.64, -2.15]], "-2": [["O", 0.02, 1.02, -1.84], ["O", -1.94, -0.88, -0.08], ["O", -0.7, 1.71, 1.15], ["O", 1.21, -1.65, -0.82], ["O", 0.44, -0.82, 2.12], ["O", 2.0, 0.99, 0.68], ["O", -1.0, -1.64, -2.73], ["Ta", 2.23, 0.1, 2.55], ["O", -2.78, 1.54, -1.27], ["Ta", -3.5, 0.03, -0.17], ["O", -0.57, -3.27, 1.12], ["O", 2.92, -1.41, 1.42], ["O", 1.09, 3.36, -0.73], ["Ta", 0.77, -2.36, -2.65], ["Ta", -0.59, -2.36, 2.72], ["Ta", 0.69, 2.48, -2.68]]}}}, "notes": {"on all the methods": ["Charges from 0 to −2 were calculated, in a supercell of 70 atoms whose images lie 9.7 Å apart. There, at one mean-value k-point, away from Γ, VASP relaxed 44 defect structures with PBEsol, and then, with r²SCAN, the best at each charge that the defect held. A relaxation stops, often at its first step in the second functional, once it is predicted to gain under 4 meV more in the first or 8 meV in the second (16 after its first step), and that gain is counted. One that runs out of steps may have up to 50 meV left. The size correction (after Kumagai and Oba) uses a static permittivity of 20 to 47 by axis. Of the structures in PBEsol, 16 began from random distortions, at charges of 0 and −2, and twelve of these came to no usable end. Where PBEsol left other forms near the best there, the lowest few were relaxed in r²SCAN too. That stage found no clearly lower state that is counted.", "At a charge of 0 at least one starting structure didn't settle, or moved atoms too far out for this cell, and is left out. No run was made at a positive charge, since the search stops where PBEsol shows no level of the defect's own for more holes, so such a state isn't ruled out.", "This Y has no valence electron left to give once the defect's charge is −2, so at 0 the further holes are on the host's atoms.", "Only the nearest neighbours are listed, so longer bonds may be left out.", "Every value leaves out spin–orbit coupling, which in r²SCAN narrows the host's gap by 0.03 eV (1%).", "The host was relaxed with its symmetry kept. On a coarser k-mesh that both codes took, VASP's gap with the supercell's PAW files differs from our DFT code's in HSE06 by −0.093 eV (−2.0%), and in DD-RSH-CAM by −0.162 eV (−2.9%). The conduction-band bottom is set by our DFT code's gap, so depths below it from VASP's cells would change by as much against VASP's own.", "DD-RSH-CAM's share of exact exchange comes from the electronic permittivity in r²SCAN, and wasn't made self-consistent. Fitted to the screening in the random-phase approximation on r²SCAN's bands, its inverse range is 1.43 Å⁻¹.", "The search can still miss a lower structure. In 91 settled defects of a random sample, twelve further random starting structures at each charge that they held lowered the least energy at some Fermi level by over 0.1 eV in 11, in r²SCAN's first supercell. The median of those falls was 0.4 eV (17% of the gap), and the largest 1.9 eV. Counting unstable charges too, 27 of 424 states fell by over 0.1 eV. This record's values include no such further random structures.", "To scale any error here, 0.1 eV is 2.1% of this crystal's gap in HSE06. The tests and other runs of ours that the methods' notes cite mostly used earlier builds of the programs."], "on r²SCAN": ["Aligned by the mean electrostatic potential, HSE06's valence-band top lies 0.72 eV below r²SCAN's, and its conduction-band bottom 0.39 eV above r²SCAN's, whose gap is 3.63 eV with the supercell's settings. Unless it is said below, a deep level stays put while those edges move, so its depth changes by that edge's shift.", "With r²SCAN, VASP also relaxed the states that are stable or nearly so in a larger supercell, of 168 atoms whose images lie 12.8 Å apart, and corrected them likewise. That changed their energies by +0.03 eV at 0, −0.03 eV at −1 with the hole trapped and +0.04 eV at −2. The results include those changes, while the structures and the relaxation that follows a capture are the first cell's. Any other charge takes the change of the nearest one that was repeated without a trapped carrier. Counting from the valence-band top, the first cell alone gave (0/−1) at 0.91 eV; (−1/−2) at 1.11 eV.", "The level (0/−1) isn't settled, since if the localised hole comes out too deep, it comes out too near the valence band. The crossing (0/−2) doesn't depend on that, and lies 1.01 eV above the valence-band top. At the level (−1/−2) the hole is localised on a single O (one with 1 Ta and 1 Y neighbours). Its energy is taken from the orbital that it empties, in the distorted cell with that orbital filled, since r²SCAN would spread it out, and moves with the valence-band top from r²SCAN to HSE06.", "At a charge of −2, it has 6 O at 2.10 to 2.34 Å, where Ta had 6 O at 1.84 to 2.15 Å. At a charge of 0, it has 6 O at 2.09 to 2.39 Å, where Ta had 6 O at 1.84 to 2.15 Å, and lies 0.3 Å off the site, and one O atom has moved 0.8 Å off its site, and two O have formed a bond of 1.50 Å. At a charge of −1 the defect has the localised hole. 71% of its orbital is on one O, with 14% in all on two more O nearby. The first O's bond to Ta, of 1.81 Å, lengthens by 0.18 Å, and its bond to Y, of 2.10 Å, lengthens by 0.08 Å.", "At a charge of −1 the defect can capture an electron from the conduction-band bottom, which frees 3.56 eV. The atoms then move, by 3.2 amu^½ Å in mass-weighted distance, and give 1.39 eV to phonons, so the emission peaks at 2.17 eV. Of that relaxation, 0.37 eV is the correction for the cell's size, mostly for the ions' polarisation beyond it. The motion and its forces are only those within the cell. By the forces that set off that motion, the phonons' mean energy is 54 meV, and so the Huang–Rhys factor is 26. That makes the band 0.64 eV wide at half its height in the cold, and 0.73 eV at 300 K. The two states' parabolas cross 0.85 eV up, which is the classical barrier to capture without light. Any error in HSE06's gap passes into these energies. Stiff modes rule the phonons' mean energy, so the Huang–Rhys factor is a lower bound. In our tests of an earlier version of this method in GaN, emission peaks were 0.15 to 0.9 eV too low, or 4 to 26% of its gap.", "By this method a hole also traps itself in the perfect crystal, by 0.50 eV, so no more than the rest of its depth binds it to the defect.", "These numbers aren't settled, and are only for information. Counted from the valence-band top, the runs put the level (0/−1) at 0.85 eV.", "O₂ is taken as no richer than at 1000 K and 1 bar, and all else is at 0 K. With the Fermi level less than 1.30 eV below the conduction-band bottom its energy is below zero, so it would form until it had pushed the Fermi level back.", "The charge −1 is stable by only 0.17 eV, which is within this method's error, so it may not be stable at all. Where Y has a partly filled d shell, its levels are less sure, since r²SCAN misplaces such a shell. In such a compound of Ta, HSE06's gap may be too wide as well as too narrow, and the levels' depths err with it. The edges' error also passes into the formation energies of charged states, and of those with a shallow or localised carrier.", "The chemical potentials rest on energies at 0 K in r²SCAN, by our DFT code, of the elements, the host and any competing phases, each relaxed within its symmetry and searched for lower magnetic states in small cells. Those phases were picked from lists of known and predicted crystals by earlier calculations and learned potentials' estimates, so one may have been missed. Unmeasured cells that seem to be only the host with a little of the guest weren't counted.", "The potentials depend on a compound of which our lists have no measured structure. If it isn't really so stable, the defect would usually cost less.", "Between the charges 0 and −2 this Y's Bader charge changes by only 0.01 e, so the carriers that make that difference probably lie mostly on the host's atoms."], "on HSE06": ["Our DFT code then relaxed the perfect cell and three of the defect's structures in HSE06, on the same lattice. The perfect cell's atoms moved by up to 0.04 Å, which gained 0.10 eV, and the defect's structures were given the same moves beforehand. The valence-band top and the gap of 4.75 eV are HSE06's by our DFT code for the crystal's own cell, whose atoms were relaxed likewise, but on a k-mesh and with its symmetry kept. That widened the gap by 0.01 eV.", "At each structure's end our DFT code searched for a lower electronic state, with the net spin free. The atoms were held in that search, so it can miss a state that is lower only once they have moved. For the states that count it found none more than 0.03 eV lower.", "With r²SCAN, VASP also relaxed the states that are stable or nearly so in a larger supercell, of 168 atoms whose images lie 12.8 Å apart, and corrected them likewise. That changed their energies by +0.03 eV at 0, −0.03 eV at −1 and +0.04 eV at −2. HSE06 wasn't run in that cell, and its energies at those charges are given the same changes. Any other charge takes the change of the nearest one that was repeated without a trapped carrier. Where its own hole is spread and not trapped, that state takes the change of the one without it.", "As the Fermi level rises through the gap, the defect's charge goes from 0 to −1, then −2. (0/−1) lies 1.14 eV above the valence-band top and 3.61 eV below the conduction-band bottom. (−1/−2) lies 1.17 eV above the valence-band top and 3.58 eV below the conduction-band bottom. No positive state was found to be stable in the gap.", "Counting from the valence-band top, the study from r²SCAN's energies, in HSE06's gap of 4.74 eV on r²SCAN's structure, has (0/−1) unsettled at 0.85 eV; (−1/−2) at 1.18 eV. That study's energy at a charge of −1 isn't plain r²SCAN's, whose self-interaction tends to spread a carrier. The trapped hole's energy is taken from its orbital, as calculated in the same structure without that carrier.", "At a charge of −2, it has 6 O at 2.09 to 2.34 Å, where Ta had 6 O at 1.83 to 2.15 Å. At a charge of −1, with one unpaired electron and 80% of the atoms' spin on one O, it has 6 O at 2.11 to 2.34 Å, where Ta had 6 O at 1.83 to 2.15 Å. At a charge of 0, it has 6 O at 2.08 to 2.37 Å, where Ta had 6 O at 1.83 to 2.15 Å, and lies 0.3 Å off the site, and 2 O atoms have moved 0.6 to 0.7 Å off their sites, and two O have formed a bond of 1.46 Å.", "The defect's own relaxation in HSE06 gained 0.04 eV at 0, 0.02 eV at −1 and 0.01 eV at −2. With self-interaction taken out, the study in r²SCAN traps a hole 1.18 eV from the valence-band top, at a charge of −1. Methods can differ by half an eV or more on such a carrier, even on one structure.", "At a charge of −1 the defect can capture an electron from the conduction-band bottom, which frees 3.58 eV. The atoms then move, by 3.5 amu^½ Å in mass-weighted distance, and give 1.65 eV to phonons, so the emission peaks at 1.93 eV. Of that relaxation, 0.35 eV is the correction for the cell's size, mostly for the ions' polarisation beyond it. The motion and its forces are only those within the cell. By the forces that set off that motion, the phonons' mean energy is 52 meV, and so the Huang–Rhys factor is 32. That makes the band 0.69 eV wide at half its height in the cold, and 0.79 eV at 300 K. The two states' parabolas cross 0.57 eV up, which is the classical barrier to capture without light. Any error in HSE06's gap passes into these energies. Stiff modes rule the phonons' mean energy, so the Huang–Rhys factor is a lower bound. This hybrid's light, as it's calculated here, wasn't checked against measurement.", "The charge −1 is stable by only 0.02 eV, which is within this method's error, so it may not be stable at all. In such a compound of Ta, HSE06's gap may be too wide as well as too narrow, and the levels' depths err with it.", "The search can miss holes that are trapped on separate anions, and the hybrid was given a further start for them only where its notes say so, on one choice of atoms. So a state with several holes may lie lower than any here, by some tenths of an eV or more, which would move or add levels on the valence band's side."], "on DD-RSH-CAM": ["Our DFT code then relaxed the perfect cell and four of the defect's structures in DD-RSH-CAM, on the same lattice. The perfect cell's atoms moved by up to 0.07 Å, which gained 0.39 eV, and the defect's structures were given the same moves beforehand. The valence-band top and the gap of 5.64 eV are DD-RSH-CAM's by our DFT code for the crystal's own cell, whose atoms were relaxed likewise, but on a k-mesh and with its symmetry kept. That widened the gap by 0.02 eV. DD-RSH-CAM's share of exact exchange falls from 100% at short range to 19% at long range, which is the inverse of the crystal's electronic permittivity, and is half way between at 0.3 Å. Where a band edge is made of d levels whose shell isn't full, DD-RSH-CAM's gap can be far too wide: by 1 to 3 eV in the monoxides from MnO to NiO (Liu et al., 2020, J. Phys.: Condens. Matter 32, 015502). In our tests it is 0.7 eV too wide in TiO₂, whose shell is empty, and in LiCoO₂, whose cobalt has no moment, it is 6.5 eV where HSE06 gives 4.2.", "At each structure's end our DFT code searched for a lower electronic state, with the net spin free. The atoms were held in that search, so it can miss a state that is lower only once they have moved. For the states that count it found none more than 0.03 eV lower.", "At a charge of 0 the defect was also relaxed from this hybrid's state at a charge of −1, with a further hole put on another O nearby, which gave no clearly lower state with that hole trapped.", "With r²SCAN, VASP also relaxed the states that are stable or nearly so in a larger supercell, of 168 atoms whose images lie 12.8 Å apart, and corrected them likewise. That changed their energies by +0.03 eV at 0, −0.03 eV at −1 and +0.04 eV at −2. DD-RSH-CAM wasn't run in that cell, and its energies at those charges are given the same changes. Any other charge takes the change of the nearest one that was repeated without a trapped carrier. Where its own hole is spread and not trapped, that state takes the change of the one without it.", "As the Fermi level rises through the gap, the defect's charge goes from 0 to −1, then −2. (0/−1) lies 1.59 eV above the valence-band top and 4.06 eV below the conduction-band bottom. (−1/−2) lies 2.06 eV above the valence-band top and 3.58 eV below the conduction-band bottom. No positive state was found to be stable in the gap.", "Counting from the valence-band top, the study from r²SCAN's energies, in HSE06's gap of 4.7 eV, has (0/−1) unsettled at 0.85 eV; (−1/−2) at 1.18 eV. That puts (−1/−2) 3.56 eV below HSE06's conduction-band bottom. That study's energy at a charge of −1 isn't plain r²SCAN's, whose self-interaction tends to spread a carrier. The trapped hole's energy is taken from its orbital, as calculated in the same structure without that carrier.", "At a charge of −2, it has 6 O at 2.09 to 2.34 Å, where Ta had 6 O at 1.82 to 2.14 Å. At a charge of −1, with one unpaired electron and 84% of the atoms' spin on one O, it has 6 O at 2.11 to 2.34 Å, where Ta had 6 O at 1.82 to 2.14 Å. At a charge of 0, it has 6 O at 2.07 to 2.37 Å, where Ta had 6 O at 1.82 to 2.14 Å, and lies 0.3 Å off the site, and 2 O atoms have moved 0.6 to 0.7 Å off their sites, and two O have formed a bond of 1.44 Å.", "The defect's own relaxation in DD-RSH-CAM gained 0.06 eV at 0, 0.05 eV at −1 and 0.02 eV at −2. With self-interaction taken out, the study in r²SCAN traps a hole 1.18 eV from the valence-band top, at a charge of −1. Methods can differ by half an eV or more on such a carrier, even on one structure.", "At a charge of −1 the defect can capture an electron from the conduction-band bottom, which frees 3.58 eV. The atoms then move, by 3.6 amu^½ Å in mass-weighted distance, and give 1.82 eV to phonons, so the emission peaks at 1.77 eV. Of that relaxation, 0.36 eV is the correction for the cell's size, mostly for the ions' polarisation beyond it. The motion and its forces are only those within the cell. By the forces that set off that motion, the phonons' mean energy is 52 meV, and so the Huang–Rhys factor is 35. That makes the band 0.72 eV wide at half its height in the cold, and 0.83 eV at 300 K. The two states' parabolas cross 0.43 eV up, which is the classical barrier to capture without light. Any error in DD-RSH-CAM's gap passes into these energies. Stiff modes rule the phonons' mean energy, so the Huang–Rhys factor is a lower bound. This hybrid's light, as it's calculated here, wasn't checked against measurement.", "The search can miss holes that are trapped on separate anions, and the hybrid was given a further start for them only where its notes say so, on one choice of atoms. So a state with several holes may lie lower than any here, by some tenths of an eV or more, which would move or add levels on the valence band's side."]}, "run_times": ["HSE06 single point, with a search for lower states, in our DFT code, 2 runs (70 atoms): 280 to 562 s each on 8 vCPUs (AMD EPYC, Intel Xeon).", "HSE06 relaxation, with a search for lower states, in our DFT code, 4 runs (70 atoms): 305 to 1,447 s each on 8 vCPUs (AMD EPYC, Intel Xeon).", "HSE06 band edges of the host in our DFT code (14 atoms): 24 s on 16 vCPUs (AMD EPYC).", "HSE06 relaxation of the host's own cell in our DFT code (14 atoms): 191 s on 8 vCPUs (Intel Xeon).", "HSE06 band edges of the host in our DFT code (14 atoms): 157 s on 8 vCPUs (Intel Xeon).", "DD-RSH-CAM single point, with a search for lower states, in our DFT code, 2 runs (70 atoms): 235 to 770 s each on 8 vCPUs (AMD EPYC).", "DD-RSH-CAM relaxation, with a search for lower states, in our DFT code, 5 runs (70 atoms): 640 to 4,187 s each on 8 vCPUs (AMD EPYC, Intel Xeon).", "DD-RSH-CAM band edges of the host in our DFT code (14 atoms): 86 s on 16 vCPUs (AMD EPYC).", "DD-RSH-CAM relaxation of the host's own cell in our DFT code (14 atoms): 487 s on 8 vCPUs (Intel Xeon).", "DD-RSH-CAM band edges of the host in our DFT code (14 atoms): 159 s on 8 vCPUs (AMD EPYC).", "HSE06 single point of a reference in our DFT code, 2 runs (1 to 2 atoms): 27 to 32 s each on 8 vCPUs (AMD EPYC).", "r²SCAN single point, with a search for lower states, in our DFT code, 4 runs (70 atoms): 60 to 456 s each on 8 vCPUs (AMD EPYC, Intel Xeon).", "r²SCAN single point of a reference in our DFT code, 2 runs (1 to 2 atoms): 4 to 11 s each on 8 vCPUs (AMD EPYC, Intel Xeon)."]}